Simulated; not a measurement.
{"formula": "RhIrAl2", "space_group": "P4/mmm", "property": "Mössbauer parameters", "of": {"nucleus": "193Ir"}, "method": {"name": "r²SCAN", "program": "dft", "known_error": "These runs use's own PAW data, which differ from the ground state's."}, "notes": ["Spin–orbit coupling is left out, which can move the gradients at and beside Ir. In our tests it moved some heavy elements' by next to nothing, and Bi's in Bi₂Se₃ by over half."], "values": {"sites": {"Ir": {"isomer_shift_mm_per_s": -0.5, "quadrupole_splitting_mm_per_s": -0.31, "Vzz_1e21_V_per_m2": -2.01, "asymmetry": 0, "Vzz_axis": "along c"}}}, "structure": {"cell": {"a": 2.983, "c": 5.978}, "sites": [["Rh", "1a", 0, 0, 0], ["Ir", "1b", 0, 0, 0.5], ["Al", "2h", 0.5, 0.5, 0.2473]], "relaxed_in": "r²SCAN", "starting_structure": "a calculated one from the Open Quantum Materials Database"}, "ground_state": {"method": "r²SCAN", "program": "dft", "energy_above_hull_meV_per_atom": 0, "magnetic_order": "none"}, "notes_on_the_results": {"notes": ["The parameters are for atoms at rest. Velocities are for the γ ray of 73 keV. The splitting has the sign of eQVzz, for the ground level's tabulated quadrupole moment Q of +751 mb (Stone, IAEA, INDC(NDS)-0833, 2021).", "By Löwdin's projections in the DFT code, Ir's d orbitals hold 8.19 electrons, and dxy + dx²−y² − (dxz + dyz)/2 − dz² is −0.05, with z along the axis of Vzz. These counts move charge from anions to cations, so they compare only between sites with like neighbours, and to about 0.03 electron. A positive imbalance makes Vzz more positive, but uneven p orbitals, which aren't counted, often outweigh it.", "The isomer shift is against Ir metal, from the density at the nucleus by a straight line that is fitted to the measured shifts of 7 sites. So few sites make the known error itself unsure, and five of them are complex ions, which we calculated in salts of our own choice."]}, "run_times": {"this_property": ["r²SCAN single point with electric field gradients (4 atoms, 18,772 k-points): 63 s on 4 vCPUs (Intel Xeon).", "r²SCAN single point with electric field gradients on a coarser k-mesh as a check (4 atoms, 7,200 k-points): 34 s on 4 vCPUs (Intel Xeon).", "r²SCAN single point (4 atoms, 3,872 k-points): 19 s on 4 vCPUs (Intel Xeon).", "Together these used 7.7 vCPU-minutes."]}}